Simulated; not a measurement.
{"formula": "Rb2LaNb2O7Cl", "space_group": "P4/mmm", "property": "dielectric response", "method": {"name": "r²SCAN perturbation theory, at 0 K", "program": "dft", "known_error": "In our tests against measurements, in r²SCAN, electronic permittivities under 5, in transition metals' compounds, were typically 10% off (4 crystals), and static ones over 40 were from 6 to 130% too high, the largest worst (8, mostly measured at room temperature)."}, "notes": ["The indices and the reflectance, at normal incidence, hold well below the gap and above the vibrations, and the polarisability is by Clausius and Mossotti's relation. A single permittivity is a mean over directions, and the single index and the reflectance follow from the mean electronic permittivity. The principal indices are listed lowest first, and the birefringence is their spread.", "Tensors have x along a and y in the plane of a and b, and a Born tensor is that of the atom at its site's listed position, with a row for each direction of the field. An element's sites are numbered in the structure's order.", "The listed frequencies are harmonic, at Γ and transverse, with each degenerate set given once. Stability away from Γ wasn't calculated.", "The remaining notes are on the crystal's structure and ground state.", "The gap in r²SCAN is typically 20 to 30% too narrow, by our tests."], "structure": {"cell": {"a": 3.886, "c": 15.077}, "sites": [["Rb", "2g", 0, 0, 0.3669], ["La", "1a", 0, 0, 0], ["Nb", "2h", 0.5, 0.5, 0.1518], ["O", "1c", 0.5, 0.5, 0], ["O", "2h", 0.5, 0.5, 0.2694], ["O", "4i", 0, 0.5, 0.1233], ["Cl", "1d", 0.5, 0.5, 0.5]], "relaxed_in": "r²SCAN", "starting_structure": "a measured one from the Crystallography Open Database"}, "values": {"static_permittivity": 58.4, "electronic_permittivity": 3.71, "ionic_permittivity": 54.7, "refractive_index": 1.93, "principal_refractive_indices": [1.813, 1.98, 1.98], "birefringence": 0.166, "reflectance_below_the_gap": 0.1, "electronic_polarisability_Å3_per_formula_unit": 25.8, "static_permittivity_tensor": [[82.3, 0, 0], [0, 82.3, 0], [0, 0, 10.7]], "electronic_permittivity_tensor": [[3.92, 0, 0], [0, 3.92, 0], [0, 0, 3.29]], "born_charges_e": [{"site": "Rb", "mean": 1.35, "tensor": [[1.23, 0, 0], [0, 1.23, 0], [0, 0, 1.59]]}, {"site": "La", "mean": 3.86, "tensor": [[4.46, 0, 0], [0, 4.46, 0], [0, 0, 2.66]]}, {"site": "Nb", "mean": 6.15, "tensor": [[7.05, 0, 0], [0, 7.05, 0], [0, 0, 4.37]]}, {"site": "O1", "mean": -2.62, "tensor": [[-2.73, 0, 0], [0, -2.73, 0], [0, 0, -2.41]]}, {"site": "O2", "mean": -1.76, "tensor": [[-1.12, 0, 0], [0, -1.12, 0], [0, 0, -3.05]]}, {"site": "O3", "mean": -2.85, "tensor": [[-5.46, 0, 0], [0, -1.95, 0], [0, 0, -1.13]]}, {"site": "Cl", "mean": -1.33, "tensor": [[-1.22, 0, 0], [0, -1.22, 0], [0, 0, -1.54]]}], "infrared_active_frequencies_cm-1": [32, 56, 60, 94, 139, 161, 181, 189, 249, 451, 526, 612, 875], "permittivity_that_each_adds": [0.67, 34.6, 1.41, 1.76, 0.69, 9.96, 0.0, 3.87, 0.52, 0.12, 0.15, 0.88, 0.12], "other_optical_frequencies_cm-1": [47, 95, 101, 143, 181, 197, 277, 305, 469, 600, 930], "highest_polar_longitudinal_frequency_cm-1": 928}, "ground_state": {"method": "r²SCAN", "program": "dft", "energy_above_hull_meV_per_atom": 19, "magnetic_order": "none"}, "notes_on_the_results": {"notes": ["Of the 54.7 that the ions add to the mean permittivity, 34.6 comes from the vibration at 56 cm⁻¹ (kinetic energy 50% La, 33% O and 14% Nb) and 9.96 from that at 161 cm⁻¹ (80% O and 19% Nb). The lowest vibration that adds 0.1 or more is at 32 cm⁻¹ (50% Rb, 23% La and 15% Cl), and adds 0.67. The polar vibrations' mean frequency, weighted by what each adds and taken over inverse squares, is 65 cm⁻¹.", "The lowest optical vibration's kinetic energy is 50% Rb, 23% La and 15% Cl, and the highest one's 84% O and 16% Nb.", "The structure's symmetry forbids piezoelectricity."]}, "run_times": {"this_property": ["r²SCAN DFPT Γ-point phonons, permittivity and Born charges with their ground state (13 atoms, 64 k-points, further k-points of its own for the field's response): 30 s on 16 vCPUs (AMD EPYC)."]}}